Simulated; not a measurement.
{"formula": "BaSrZn10", "space_group": "Pmmm", "property": "optical response and colour of a metal", "method": {"name": "r²SCAN", "program": "dft", "known_error": "In our tests on 21 metals, its reflectance near 633 nm missed the measured one by 4 percentage points in the median, but by 19 to 28 in copper, TiN and AuAl₂, and in an earlier test by 38 in VN."}, "notes": ["The spectrum is that of independent particles, without local fields or spin–orbit coupling. The free electrons' damping isn't calculated, but taken as 0.1 eV. The transitions between bands are smeared by 0.1 eV, and their lifetimes, which would smooth peaks and dips, are left out.", "A reflectance is a flat surface's at normal incidence, and the colour is that of its mirror reflection in daylight. They and ε are means over polarisations. The film is free-standing and has that mean ε, and the sunlight is AM1.5G. The sphere is far smaller than the wavelength, and a value for a range is a mean over photon energy. The dip is the lowest clear local minimum from 390 to 750 nm, and its place is only rough.", "The lowest plasmon is taken as the first energy at which ε₁ rises through zero with an ε₂ under 2, or under 5 if that zero is sharp. The strongest peak of energy loss can lie far higher. Over 8 eV ε₁ often grazes zero, so the plasmon can be many eV wide, and another zero could have counted. Its energy hasn't been tested against measurement."], "values": {"unscreened_plasma_energy_of_free_electrons_eV": 5.18, "least_unscreened_plasma_energy_over_polarisations_eV": 4.29, "polarisation_of_plasmon_and_onset": "along a", "lowest_plasmon_eV": 11.04, "interband_onset_eV": null, "reflectance_percent": {"450 nm": 70, "550 nm": 67, "633 nm": 62, "650 nm": 62}, "permittivity_at_633_nm": {"ε1": -5.1, "ε2": 28}, "dip_in_reflectance": {"wavelength_nm": 720, "reflectance_percent": 61}, "interband_ε2": {"0.5 eV": 78, "0.75 eV": 39, "1 eV": 27, "1.25 eV": 26, "1.5 eV": 27, "2 eV": 28, "3 eV": 11, "5 eV": 4.0}, "plasmonic_quality_−ε1/ε2_at_633_nm": 0.19, "colour_CIELAB": {"L*": 85, "a*": -1, "b*": -3, "C*": 3}, "sunlight_absorbed_by_an_opaque_piece_percent": 31, "daylight_through_a_10_nm_film_percent": 15, "width_of_hyperbolic_range_eV": 0.0, "absorption_of_a_small_sphere_in_water_um2_per_um3": {"400 to 700 nm": 11, "700 to 1350 nm": 4.8}, "mean_interband_ε2_from_800_to_2500_nm": 36}, "structure": {"cell": {"a": 4.221, "b": 5.575, "c": 9.658}, "sites": [["Ba", "1a", 0, 0, 0], ["Sr", "1g", 0, 0.5, 0.5], ["Zn", "1d", 0.5, 0, 0.5], ["Zn", "1f", 0.5, 0.5, 0], ["Zn", "2q", 0, 0, 0.3391], ["Zn", "2r", 0, 0.5, 0.1733], ["Zn", "4v", 0.5, 0.2559, 0.2577]], "relaxed_in": "r²SCAN", "starting_structure": "a calculated one from the Alexandria database"}, "ground_state": {"method": "r²SCAN", "program": "dft", "energy_above_hull_meV_per_atom": 54, "magnetic_order": "none"}, "notes_on_the_results": {"notes": ["The free electrons' plasma energy is 5.18 eV (6.3 along a, 4.7 along b and 4.3 along c). The plasmon is given for light polarised along a, where the crystal conducts best. With the transitions between bands, the lowest plasmon lies at 11.04 eV, where that polarisation's ε₁ rises through zero and ε₂, with the free electrons' part, is 0.72.", "For light polarised along a, the ε₂ of the transitions between bands is already over 1 at 0.3 eV, the lowest energy that is looked at, so no onset is given. A clear window, in which it stays under 1 just above the plasmon, is looked for only where the plasmon lies under 5 eV.", "At 633 nm, depending on the polarisation, it reflects 66% along a, 60% along b and 61% along c, a contrast of 5 points by the unrounded values.", "The absorption of a small sphere of it in water has no strong, clear peak between 0.5 and 5 eV, but rises to 122 μm² per μm³ by 5 eV. The sphere's plasmon needs ε₁ near −3.5 and a small ε₂.", "From 1.73 eV to 1.84 eV, ε₁ is negative for one polarisation and positive for another. But to count as hyperbolic it has to be larger in size than ε₂ in both, and no such range is 0.05 eV wide. Within that stretch it comes nearest at 1.80 eV, where ε is −11 + 27i along a, −3.2 + 26i along b and 0.61 + 28i along c."]}, "run_times": {"this_property": ["r²SCAN single point with independent-particle optics (12 atoms, 240 k-points, 60-point k-mesh for the optics, 149 bands, k·p interpolation between the k-points): 2.4 min on 4 vCPUs (AMD EPYC)."]}}